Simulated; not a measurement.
{"formula": "EuNi9In2", "space_group": "P4/mbm", "property": "orbital make-up of the electronic states", "method": {"name": "r²SCAN, with Löwdin's projections of the states", "program": "our DFT code", "known_error": "In our tests on 61 crystals, our DFT code and VASP agreed within 0.05 eV on a centre and 1 point on a share nine times in ten, but another choice of orbitals often changes a share by 10 to 60% of itself, and typically moves a centre by 0.1 eV, or by 0.3 for an early metal's d and 0.7 for a metal's p."}, "notes": ["Our DFT code projects the states on free atoms' orbitals, made orthogonal by Löwdin's method, and our own script averages over energy, so counts and shares are approximate.", "A shell's centre is the mean energy of the middle 80% of its filled states, over all its element's atoms, and its marks are the means around their 10% and 90% points. Its count includes its share of the bonds, so a formally empty shell has one too.", "Energies are from the Fermi level, and states are counted down to −12 eV, or −17 for Eu 5d, In 5s and In 5p. A shell may have gaps between its marks, so its centre is a mean and needn't be a level. Weight in a distant band can pull a mark far out, and the centre too.", "Densities of states are of both spins, and are converged to about 5%, except beside narrow peaks and in dips. Those at the Fermi level are averaged over about 0.1 eV, so beside a steep edge they take in its tail.", "The rest of the states lies in shells that aren't named, such as most elements' outer s, or in no orbital, as between the atoms. Most metals' empty p shells aren't projected on, so their neighbours' counts and shares take in part of that weight.", "The d shell of Eu is wide enough to take in part of the neighbours' states, so its weight in the filled states and at the Fermi level can be too high.", "These states are calculated without spin–orbit coupling, which would split Eu 4f and In 5p.", "The remaining notes are on the crystal's structure and ground state.", "r²SCAN puts Eu's filled 4f levels too high, which narrows the gap of a compound of divalent Eu or closes it, and its volume can be 5% too small. It also binds trivalent Eu too weakly, by about 0.6 eV for each Eu atom beyond its usual error, in our test against measurement.", "r²SCAN can give a metal moments that are too large, or that the real one lacks, and can choose the wrong order."], "caution": "The crystal's structure or ground state is in some doubt; see the notes after the results.", "values": {"filled_shells": {"Eu 5d": {"electrons_per_atom": 2.3, "centre_eV": -2.98, "lower_mark_eV": -6.5, "upper_mark_eV": -0.8}, "Eu 4f": {"electrons_per_atom": 6.7, "centre_eV": -0.33, "lower_mark_eV": -0.7, "upper_mark_eV": -0.2}, "Ni 3d": {"electrons_per_atom": 8.8, "centre_eV": -2.03, "lower_mark_eV": -3.7, "upper_mark_eV": -0.7}, "In 5s": {"electrons_per_atom": 1.2, "centre_eV": -6.59, "lower_mark_eV": -9.0, "upper_mark_eV": -2.2}, "In 5p": {"electrons_per_atom": 2.4, "centre_eV": -3.8, "lower_mark_eV": -6.9, "upper_mark_eV": -1.1}}, "states_at_the_fermi_level_per_eV_per_atom": 0.81, "mean_states_per_eV_per_atom_in_ranges_from_the_fermi_level": {"−1.5 to 0 eV": 2.07, "−0.3 to 0 eV": 1.6, "0 to 0.3 eV": 0.91, "0 to 1.5 eV": 0.61}, "shares_at_the_fermi_level_percent": {"Ni 3d": 66, "Eu 4f": 18, "In 5p": 4, "Eu 5d": 2, "In 5s": 1, "the rest": 8}, "states_at_the_fermi_level_per_eV_per_atom_of_its_element": {"Eu 5d": 0.22, "Eu 4f": 1.78, "Ni 3d": 0.71, "In 5s": 0.058, "In 5p": 0.2}}, "structure": {"cell": {"a": 8.18, "c": 4.884}, "sites": [["Eu", "2a", 0, 0, 0], ["Ni", "2c", 0, 0.5, 0.5], ["Ni", "8j", 0.0663, 0.2091, 0.5], ["Ni", "8k", 0.1754, 0.6754, 0.2534], ["In", "4g", 0.3751, 0.8751, 0]], "relaxed_in": "r²SCAN", "starting_structure": "a calculated one from the Materials Project"}, "ground_state": {"method": "r²SCAN", "program": "our DFT code", "energy_above_hull_meV_per_atom": 13, "magnetic_order": "antiferromagnetic", "kind_of_order_is_decided_in_this_method": false}, "notes_on_the_results": {"notes": ["Within 1.5 eV of the Fermi level the density of states, per eV and atom and averaged over about 0.1 eV, is highest (2.57) at −1.10 eV. Within 1.5 eV of the Fermi level it is lowest (0.42) at the upper end of that range.", "The remaining notes are on the crystal's structure and ground state.", "The magnetic order is undecided, since the lowest states are too close to rank with confidence.", "In its magnetic order, a distortion shifts atoms by up to 0.02 Å, which is averaged out in the structure that is given."]}, "run_times": {"this_property": ["Our DFT code, r²SCAN single point with density of states (48 atoms, 100 k-points, 448-point k-mesh for the density of states, spin-polarised): 18 min on 16 vCPUs (AMD EPYC)."]}}